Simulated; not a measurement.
{"formula": "Hf2PtAu6", "space_group": "C2/m", "property": "electric field gradients and quadrupole couplings", "method": {"name": "r²SCAN", "program": "dft", "known_error": "These runs use's own PAW data, which differ from the ground state's."}, "notes": ["The gradients are for atoms at rest. Vzz is the tensor's principal value of largest size. A coupling is the size of eQVzz/h, for the isotope's tabulated quadrupole moment Q (Stone, IAEA, INDC(NDS)-0833, 2021). A site's number counts its element's sites in the structure's order.", "Spin–orbit coupling is left out, which can move the gradients at and beside Hf, Pt and Au. In our tests it moved some heavy elements' by next to nothing, and Bi's in Bi₂Se₃ by over half.", "We haven't compared a gradient at Pt with measurement, so the known error doesn't cover it."], "caution": "Some of these results are doubtful; see the notes after them.", "values": {"sites": {"Hf": {"Vzz_1e21_V_per_m2": 5.73, "asymmetry": 0.41, "isotope": "177Hf", "quadrupole_coupling_size_MHz": 467, "highest_NQR_line_MHz": 98.4}, "Pt": {"Vzz_1e21_V_per_m2": -17.2, "asymmetry": 0.27}, "Au1": {"Vzz_1e21_V_per_m2": -10.8, "asymmetry": 0.65, "Vzz_axis": "towards a neighbouring Au", "isotope": "197Au", "quadrupole_coupling_size_MHz": 143, "highest_NQR_line_MHz": 76.4}, "Au2": {"Vzz_1e21_V_per_m2": -9.94, "asymmetry": 0.68, "Vzz_axis": "along its bonds to Hf and Pt", "isotope": "197Au", "quadrupole_coupling_size_MHz": 131, "highest_NQR_line_MHz": 70.6}, "Au3": {"Vzz_1e21_V_per_m2": 4.62, "asymmetry": 0.03, "Vzz_axis": "at 27° to its shortest bond (to Hf)", "isotope": "197Au", "quadrupole_coupling_size_MHz": 61.1, "highest_NQR_line_MHz": 30.5}}}, "structure": {"cell": {"a": 13.229, "b": 3.813, "c": 6.994, "beta": 114.3}, "sites": [["Hf", "4i", 0.4414, 0, 0.6829], ["Pt", "2a", 0, 0, 0], ["Au", "4i", 0.1057, 0, 0.6639], ["Au", "4i", 0.2228, 0, 0.3342], ["Au", "4i", 0.3373, 0, 0.0019]], "relaxed_in": "r²SCAN", "starting_structure": "a calculated one from the Alexandria database"}, "ground_state": {"method": "r²SCAN", "program": "dft", "energy_above_hull_meV_per_atom": 100, "magnetic_order": "none"}, "notes_on_the_results": {"notes": ["By Löwdin's projections in the DFT code, Au1's d orbitals hold 9.61 electrons, and dxy + dx²−y² − (dxz + dyz)/2 − dz² is −0.01, with z along the axis of Vzz; Au2's d orbitals hold 9.61 electrons, and dxy + dx²−y² − (dxz + dyz)/2 − dz² is +0.04, with z along the axis of Vzz; Au3's d orbitals hold 9.67 electrons, and dxy + dx²−y² − (dxz + dyz)/2 − dz² is +0.04, with z along the axis of Vzz. These counts move charge from anions to cations, so they compare only between sites with like neighbours, and to about 0.03 electron. A positive imbalance makes Vzz more positive, but uneven p orbitals, which aren't counted, often outweigh it.", "The gradient at Pt is what is left of large parts that cancel.", "The gradient at Au1, Au2 and Au3 is less sure than the known error says. Those of linear gold(I) were 11 to 38% too small, and those of square-planar gold(III) up to 1.9 mm/s off, most of all where the measured one is near zero.", "At Hf and Pt, a coarser mesh of k-points may change the gradient by up to a quarter, or by 0.04 × 10²¹ V/m² where it is small."]}, "run_times": {"this_property": ["r²SCAN single point with electric field gradients (9 atoms, 2,916 k-points): 72 s on 16 vCPUs (Intel Xeon).", "r²SCAN single point with electric field gradients on a coarser k-mesh as a check (9 atoms, 1,323 k-points): 59 s on 16 vCPUs (Intel Xeon).", "r²SCAN single point (9 atoms, 560 k-points): 28 s on 16 vCPUs (Intel Xeon).", "Together these used 42 vCPU-minutes."]}}